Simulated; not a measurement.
{"formula": "Tl8HgO4", "space_group": "C2/m", "property": "band gap", "method": {"name": "HSE06, without phonons or spin–orbit coupling, but for the values that name the coupling", "program": "dft", "known_error": "In our tests on 27 semiconductors to which it gave under 1 eV, HSE06 missed the measured gap by 0.2 eV on average."}, "notes": ["HSE06's band edges were sought on its k-mesh, at points where the ground state's bands lie at or near their edges, and where its own levels pointed to a narrower gap. So a place that symmetry doesn't fix is usually taken from those bands, and is only rough.", "The change that spin–orbit coupling makes to the gap is from HSE06 made self-consistent with it.", "In our tests on 16 gaps under 4 eV, HSE06 with the coupling was 0.2 eV narrower than measured on average, and it can be 1 eV narrower in an ionic crystal.", "Coordinates of k are in the reciprocal axes of the conventional cell."], "caution": "Some of these results are doubtful; see the notes after them.", "values": {"band_gap_eV": 0.11, "gap_type": "indirect", "valence_top_at": "near k = (0.01, 0.34, −0.5)", "conduction_bottom_at": "Γ", "least_direct_gap_eV": 0.76, "least_direct_gap_at": "near k = (0, 0.2, 0.5)", "band_gap_with_spin_orbit_eV": 0.0}, "structure": {"cell": {"a": 12.113, "b": 7.036, "c": 9.944, "beta": 126.33}, "sites": [["Tl", "4i", 0.1766, 0, 0.6903], ["Tl", "4i", 0.3259, 0, 0.3087], ["Tl", "8j", 0.075, 0.2573, 0.314], ["Hg", "2a", 0, 0, 0], ["O", "4h", 0, 0.2437, 0.5], ["O", "4i", 0.2405, 0, 0.4868]], "relaxed_in": "r²SCAN+rVV10", "starting_structure": "a calculated one from the Alexandria database"}, "ground_state": {"method": "r²SCAN+rVV10", "program": "dft", "energy_above_hull_meV_per_atom": 58, "band_gap_eV": 0.0, "band_gap_with_spin_orbit_eV": 0.0, "magnetic_order": "none"}, "notes_on_the_results": {"notes": ["With the coupling, any gap is under 0.05 eV.", "The remaining notes are on the crystal's structure and ground state.", "The ground state's bands, in r²SCAN+rVV10, touch or overlap only slightly, and that functional can close a real gap."]}, "run_times": {"this_property": ["HSE06 single point with band energies, 10 runs (13 atoms): from 10 s (15 k-points, bands at 6 k-points) to 81 s (48 k-points, bands at 15 k-points) on 16 vCPUs, summing to 5.2 min.", "HSE06+SOC single point with band energies (13 atoms, 3×3×3 k-mesh, bands at 2 k-points): 3.3 min on 32 vCPUs (Intel Xeon).", "Together these used 3.1 vCPU-hours."]}}